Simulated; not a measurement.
{"formula": "K4HgNp3O12", "space_group": "Im-3m", "property": "orbital make-up of the electronic states", "method": {"name": "r²SCAN+U (U = 1 eV on Np), with Löwdin's projections of the states", "program": "dft", "known_error": "We haven't tested it with a U on an f shell, and without a U another choice of orbitals often changes a share by 10 to 60% of itself, and typically moves a centre by 0.1 eV, or by 0.3 for an early metal's d and 0.7 for a metal's p."}, "notes": ["The DFT code projects the states on free atoms' orbitals, made orthogonal by Löwdin's method, and our own script averages over energy, so counts and shares are approximate.", "A shell's centre is the mean energy of the middle 80% of its filled states, over all its element's atoms, and its marks are the means around their 10% and 90% points. Its count includes its share of the bonds, so a formally empty shell has one too.", "What a shell has below the lowest energy that is counted, as in the 2s bands of N, O and F, is left out, so its count can be short.", "Energies are from the valence-band top, and states are counted down to −12 eV, or −17 for K 3p and Hg 5d. A shell may have gaps between its marks, so its centre is a mean and needn't be a level. Weight in a distant band can pull a mark far out, and the centre too.", "The U lowers the filled states of the shell that it acts on and raises the empty ones, so these figures depend on its size.", "In reality the 5f states of Np are much changed by spin–orbit coupling and by correlation, which are left out, so their figures are only a rough guide.", "The shares of the highest filled and the lowest empty state are means over any states that are degenerate with them. Those within 0.3 eV can differ, since a flatter band nearby can outweigh that state.", "The d shell of Np is wide enough to take in part of the neighbours' states, so its weight in the filled states can be too high.", "These states are calculated without spin–orbit coupling, which would split Hg 5d.", "The remaining notes are on the crystal's structure and ground state.", "The ground state's moments on neptunium are the spins alone, without the orbital moments that spin–orbit coupling brings. The real moments on neptunium, and their order, may be quite different, or they may vanish.", "With spin–orbit coupling a gap in r²SCAN+U is usually too narrow, so it needn't be nearer the real one than the gap without.", "r²SCAN+U can choose the wrong magnetic order, or give one to a crystal that really has none."], "caution": "Some of these results are doubtful; see the notes after them.", "structure": {"cell": {"a": 8.545}, "sites": [["K", "8c", 0.25, 0.25, 0.25], ["Hg", "2a", 0, 0, 0], ["Np", "6b", 0, 0.5, 0.5], ["O", "12d", 0.25, 0, 0.5], ["O", "12e", 0.2747, 0, 0]], "relaxed_in": "r²SCAN+U (U = 1 eV on Np)", "starting_structure": "a calculated one from the Alexandria database"}, "values": {"filled_shells": {"K 3p": {"electrons_per_atom": 6.0, "centre_eV": -12.08, "lower_mark_eV": -12.1, "upper_mark_eV": -12.0}, "Hg 5d": {"electrons_per_atom": 9.9, "centre_eV": -5.35, "lower_mark_eV": -6.1, "upper_mark_eV": -2.6}, "Np 6d": {"electrons_per_atom": 1.7, "centre_eV": -3.31, "lower_mark_eV": -4.2, "upper_mark_eV": -2.2}, "Np 5f": {"electrons_per_atom": 3.6, "centre_eV": -1.64, "lower_mark_eV": -3.1, "upper_mark_eV": -0.5}, "O 2p": {"electrons_per_atom": 4.6, "centre_eV": -2.3, "lower_mark_eV": -4.0, "upper_mark_eV": -0.8}}, "shares_within_0.3_eV_of_the_valence_band_top_percent": {"O 2p": 64, "Np 5f": 20, "Hg 5d": 7, "the rest": 8}, "shares_within_0.3_eV_of_the_conduction_band_bottom_percent": {"Np 5f": 53, "O 2p": 4, "Np 6d": 2, "the rest": 41}, "shares_of_the_highest_filled_state_percent": {"O 2p": 61, "Np 5f": 24, "Hg 5d": 7, "Np 6d": 1, "the rest": 8}, "shares_of_the_lowest_empty_state_percent": {"Np 5f": 57, "Np 6d": 2, "O 2p": 1, "the rest": 40}}, "ground_state": {"method": "r²SCAN+U", "program": "dft", "energy_above_hull_meV_per_atom": 10, "magnetic_order": "antiferromagnetic"}, "notes_on_the_results": {"notes": ["The highest energy at which K 3p holds most of the states is −11.98 eV, and the next band begins 5.65 eV above that.", "The rest of the states lies in shells that aren't named, such as most elements' outer s, or in no orbital, as between the atoms. At the conduction-band bottom it is so large that the named shells are a poor description. Most metals' empty p shells aren't projected on, so their neighbours' counts and shares take in part of that weight.", "The remaining notes are on the crystal's structure and ground state.", "The electrons with a U may settle in several states, and this is the lowest that a search found in this cell.", "The ground state's band edges weren't searched for again with spin–orbit coupling, so its gap with that may be too wide."]}, "run_times": {"this_property": ["r²SCAN+U single point with density of states (40 atoms, 3×3×3 k-mesh, 7×7×7 k-mesh for the density of states, spin-polarised): 90 s on 16 vCPUs (Intel Xeon)."]}}